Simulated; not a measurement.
{"formula": "Ba3LaIr2O9", "space_group": "C2/c", "property": "orbital make-up of the electronic states", "method": {"name": "r²SCAN, with Löwdin's projections of the states", "program": "our DFT code", "known_error": "In our tests on 61 crystals, our DFT code and VASP agreed within 0.05 eV on a centre and 1 point on a share nine times in ten, but another choice of orbitals often changes a share by 10 to 60% of itself, and typically moves a centre by 0.1 eV, or by 0.3 for an early metal's d and 0.7 for a metal's p."}, "notes": ["Our DFT code projects the states on free atoms' orbitals, made orthogonal by Löwdin's method, and our own script averages over energy, so counts and shares are approximate.", "A shell's centre is the mean energy of the middle 80% of its filled states, over all its element's atoms, and its marks are the means around their 10% and 90% points. Its count includes its share of the bonds, so a formally empty shell has one too.", "What a shell has below the lowest energy that is counted, as in the 2s bands of N, O and F, is left out, so its count can be short.", "Energies are from the Fermi level, and states are counted down to −12 eV, or −17 for Ba 5p. A shell may have gaps between its marks, so its centre is a mean and needn't be a level. Weight in a distant band can pull a mark far out, and the centre too.", "Densities of states are of both spins, and are converged to about 5%, except beside narrow peaks and in dips. Those at the Fermi level are averaged over about 0.1 eV, so beside a steep edge they take in its tail.", "The rest of the states lies in shells that aren't named, such as most elements' outer s, or in no orbital, as between the atoms. Most metals' empty p shells aren't projected on, so their neighbours' counts and shares take in part of that weight.", "The empty d shell of Ba is projected on for the shares, and not for the counts.", "The d shells of Ba and La are wide enough to take in part of the neighbours' states, so their weight in the filled states and at the Fermi level can be too high.", "The f shell of La is empty in the free atom, so its count is mixed in from other states, and its weight in the filled states and at the Fermi level depends much on the projection.", "These states are calculated without spin–orbit coupling, which would split Ba 5p and Ir 5d.", "The remaining notes are on the crystal's structure and ground state.", "Without a U, r²SCAN can turn an insulating oxide or halide with moments into a metal.", "r²SCAN can give a metal moments that are too large, or that the real one lacks, and can choose the wrong order."], "caution": "The crystal's structure or ground state is in some doubt; see the notes after the results.", "values": {"filled_shells": {"Ba 5p": {"electrons_per_atom": 5.9, "centre_eV": -12.35, "lower_mark_eV": -12.5, "upper_mark_eV": -11.7}, "La 5d": {"electrons_per_atom": 1.4, "centre_eV": -3.59, "lower_mark_eV": -6.3, "upper_mark_eV": -1.0}, "La 4f": {"electrons_per_atom": 0.3, "centre_eV": -2.7, "lower_mark_eV": -5.0, "upper_mark_eV": -0.5}, "Ir 5d": {"electrons_per_atom": 6.5, "centre_eV": -4.18, "lower_mark_eV": -6.9, "upper_mark_eV": -0.3}, "O 2p": {"electrons_per_atom": 4.9, "centre_eV": -3.44, "lower_mark_eV": -6.1, "upper_mark_eV": -1.4}}, "states_at_the_fermi_level_per_eV_per_atom": 0.29, "mean_states_per_eV_per_atom_in_ranges_from_the_fermi_level": {"−1.5 to 0 eV": 0.38, "−0.3 to 0 eV": 0.66, "0 to 0.3 eV": 0.22, "0 to 1.5 eV": 0.13}, "shares_at_the_fermi_level_percent": {"Ir 5d": 49, "O 2p": 44, "Ba 5d": 3, "La 4f": 1, "La 5d": 1, "the rest": 2}, "states_at_the_fermi_level_per_eV_per_atom_of_its_element": {"Ba 5d": 0.046, "La 5d": 0.023, "La 4f": 0.026, "Ir 5d": 1.09, "O 2p": 0.22}}, "structure": {"cell": {"a": 5.97, "b": 10.305, "c": 15.022, "beta": 91.07}, "sites": [["Ba", "4e", 0, 0.0017, 0.25], ["Ba", "8f", 0.0047, 0.3338, 0.6022], ["La", "4a", 0, 0, 0], ["Ir", "8f", 0.0103, 0.3336, 0.1678], ["O", "4e", 0, 0.4923, 0.25], ["O", "8f", 0.0207, 0.1779, 0.0951], ["O", "8f", 0.2083, 0.4082, 0.415], ["O", "8f", 0.2386, 0.2569, 0.2564], ["O", "8f", 0.252, 0.4093, 0.1]], "relaxed_in": "r²SCAN", "starting_structure": "a calculated one from the Materials Project"}, "ground_state": {"method": "r²SCAN", "program": "our DFT code", "energy_above_hull_meV_per_atom": 0, "magnetic_order": "ferromagnetic", "kind_of_order_is_decided_in_this_method": false}, "notes_on_the_results": {"notes": ["Within 1.5 eV of the Fermi level the density of states, per eV and atom and averaged over about 0.1 eV, is highest (0.73) at −0.45 eV. It stays above half of that from −0.62 to −0.03 eV. Within 1.5 eV of the Fermi level it is lowest (0.000) at the upper end of that range.", "The remaining notes are on the crystal's structure and ground state.", "The magnetic order is undecided, since the lowest states are too close to rank with confidence."]}, "run_times": {"this_property": ["Our DFT code, r²SCAN single point with density of states, 2 runs (30 atoms, 147 k-points, 845-point k-mesh for the density of states, spin-polarised): 21 to 22 min each on 16 vCPUs (AMD EPYC).", "Of these, the runs added for the analysis of the shells (methods run: r²SCAN) used 5.8 vCPU-hours.", "Of these, the runs added for the analysis of the Fermi level (methods run: r²SCAN) used 5.5 vCPU-hours.", "A calculation may also rest on runs that weren't added for it."]}}